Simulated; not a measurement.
{"formula": "Sr4BiO6", "space_group": "R-3c", "property": "barrier to an atom's migration", "of": {"atom": "O", "mechanism": "vacancy", "path": "the easiest"}, "method": {"name": "a search for hops in the learned potential PET-OMat, which gave no path to be calculated in r²SCAN", "program": "UPET 0.3.1 and ASE 3.30", "known_error": "Nonmetals' vacancies in metals weren't tested against measurements, but plain r²SCAN missed 15 measured barriers of other vacancies by 0.12 eV on average; none of those tests was on a magnet."}, "notes": ["Within one search, any second potential only recalculates the energies, with no atom moved, and its figures aren't given here.", "The values leave out spin–orbit coupling.", "The remaining notes are on the crystal's structure and ground state.", "Without a U, r²SCAN can turn an insulating oxide or halide with moments into a metal.", "r²SCAN can give a metal moments that are too large, or that the real one lacks, and can choose the wrong order."], "caution": "Some of these results are doubtful; see the notes after them.", "structure": {"cell": {"a": 10.137, "c": 12.242}, "sites": [["Sr", "6a", 0, 0, 0.25], ["Sr", "18e", 0.3562, 0, 0.25], ["Bi", "6b", 0, 0, 0], ["O", "36f", 0.0323, 0.1936, 0.3924]], "relaxed_in": "r²SCAN", "starting_structure": "a calculated one from the Alexandria database"}, "values": {"barrier_eV": null}, "ground_state": {"method": "r²SCAN", "program": "dft", "energy_above_hull_meV_per_atom": 93, "magnetic_order": "ferromagnetic", "kind_of_order_is_decided_in_this_method": false}, "notes_on_the_results": {"notes": ["No barrier is given, since the perfect crystal is unstable in the learned potential PET-OMat: relaxed from small random shifts, its atoms end up to 0.4 Å from their sites, and its energy falls by 9 meV per atom, which is too far for the search to follow hops between those sites. That rests on structures that the potential relaxed and DFT didn't.", "The remaining notes are on the crystal's structure and ground state.", "The magnetic order is undecided, since a rougher run with opposed spins, which are slight within the atomic spheres, ended near or below parallel spins and wasn't followed up.", "The ground state's Fermi level lies about 0.9 eV above a gap of about 1.1 eV, with 2 electrons between them for every 22 atoms, and about 0.7 eV below a gap of about 1.9 eV, with 2 holes between them for every 22 atoms.", "By the formula's charges, its Bi has a partly filled s shell, so in the real crystal those ions may split into two valences, and have no moments. In our tests the lowest forms of BaBiO₃, SrBiO₃ and BiO₂ had two Bi sites and no moments."]}, "run_times": {"this_property": ["The learned potential PET-OMat, relaxations and nudged elastic bands for a vacancy's hops, unfinished (65 atoms): 73 s on 16 vCPUs (AMD EPYC)."]}}